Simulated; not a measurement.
{"fragment": "CH3NCH", "formula": "C2H4N", "face": "C49-TiSi₂(021)", "about": "Part of a network of reactions for the thermal atomic layer deposition of TiSi2 on itself. The slab was cut from the crystal at rev-vdW-DF2's lattice (a = 3.537, b = 13.585, c = 3.572 Å), and is 8.6 Å thick, with its lowest 56% of atoms held and Si outermost. In rev-vdW-DF2 it had the lowest surface energy, by only 0.1%, of 34 endings of 9 low-index faces that aren't polar, each in its smallest cell, at chemical potentials midway between those of the film's equilibria with its two neighbouring solids. In rev-vdW-DF2's tests of this slab with Cl, CO and an adatom, a finer k-mesh than the energies' moved an energy of adsorption by up to 0.010 eV (0.7%), a wider cell (where the site was the same) by 0.01 eV (0.8%), and more held layers by 0.04 eV (3.3%), where the percentages are of those energies' mean size. By rev-vdW-DF2's static energies this ending would take up more Si even at the film's Si-poor limit, so a lone fragment here binds to a face that would probably be partly covered. The solid TiSi2 of a cycle's reactions is the usual form, against which this one's static energy is -0.015 eV an atom in rev-vdW-DF2. The film is taken to be this form of the crystal, though it may grow in another, or be amorphous.", "method": "Plane-wave PAW DFT. rev-vdW-DF2 made the structures and vibrations, from starts that learned potentials proposed, and r²SCAN+rVV10, optB88-vdW and RPBE are single points on those structures. optB88-vdW is close kin to rev-vdW-DF2, so their agreement shows little, and RPBE has no dispersion, so it binds large fragments too weakly. A star marks what is adsorbed. Each fragment is alone in its cell on a clean face, where a film that grows is crowded and rough. Energies are electronic, with no zero-point energy unless they say so. The slab is Ti30Si60, with its lowest 50 atoms held, in a cell of 1.36 nm² by 25 Å, with a dipole correction. Its k-mesh is 2×2 shifted for structures and 3×3 for energies, which are extrapolated from a Gaussian smearing of 0.2 eV. Each energy had a search for lower electronic states. rev-vdW-DF2's also tested for a magnet, and the other methods have spin only where it found one. Free molecules and solids were relaxed in rev-vdW-DF2 too, in cells and meshes of their own, and each method has one cutoff for them and the slab. Atoms count as bonded within 1.22 times the sum of their covalent radii plus 0.1 Å, and hollows of different stacking aren't told apart. Wavenumbers are with the slab held still, so by the reduced mass the stretch of a bond to one of its atoms is too low, by up to about half where that atom is much the lighter.", "search": "The learned potential PET-MAD relaxed 112 starts, which were made by docking it at random sites. It then tried 64 changes to the lowest. Another learned potential relaxed 144 more starts. DFT relaxed 5 of the proposed structures.", "known_errors": ["Against 9 binding energies of H, O and small molecules on Ru, Rh and Ir, derived from measurements, the mean absolute error was 0.33 eV (29% of the mean size) in rev-vdW-DF2, 0.49 (43%) in r²SCAN+rVV10, 0.33 (29%) in optB88-vdW and 0.29 (25%) in RPBE. In rev-vdW-DF2, all of them were too strong. RPBE's error is mostly that of NH₃ and two alkanes, which it binds too weakly or not at all. In rev-vdW-DF2, 7 differences between them of over 0.2 eV (0.61 on average) were 25% off, and 100% had the right sign. So rev-vdW-DF2 missed our pass mark (0.2 eV and 25%, with differences under 50% off and 85% right in sign). Trends between faces are barely tested. No measured case had a halogen, a precursor or a large ligand, or was on Mo or a compound.", "A random 75 early fragments were searched again, about three times as hard and from another seed. In rev-vdW-DF2 that found a state over 0.1 eV lower (3% of a mean formation energy) in 6 of them, by at most 0.8 eV. The larger ones among them had had about 50 to 65 starts on PET-MAD, where later ones have 112."], "first_starts_that_became_something_else_on_PET-MAD": {"CH3NC* + H*": 1}, "formation_energy_eV": {"reaction": "2 CH4(g) + NH3(g) → CH3NCH* + 3.5 H2(g)", "rev-vdW-DF2": 1.7, "r²SCAN+rVV10": 1.99, "optB88-vdW": 1.64, "RPBE": 2.71, "range": "1.07 eV, 53% of their mean size (0.35 eV without RPBE)", "signs": "agree"}, "in_rev-vdW-DF2": {"bonded": "C to 1 Si; N to 1 Ti", "bonds_to_the_slab_Å": {"C1–Si(s)": [1.87], "N3–Ti(s)": [2.19]}, "own_bonds_Å": {"C1–H2": 1.11, "C1–N3": 1.3, "N3–C4": 1.46, "C4–H5": 1.1, "C4–H6": 1.1, "C4–H7": 1.1}, "bader_charge_e": -0.8, "bader_charges_e": {"C1": -0.04, "H2": 0.04, "N3": -1.19, "C4": 0.32, "H5": 0.03, "H6": 0.03, "H7": 0.01}, "work_function_eV": {"clean": 4.95, "with_it": 4.4}, "d_band_centre_of_the_bonded_atoms_when_clean_eV": 1.01, "largest_move_of_a_slab_atom_Å": 0.38, "poses_and_their_eV_above_it_on_the_structures_mesh": [["C to 1 Si; N to 1 Ti", 0.0], ["C to 1 Si and 1 Ti; N to 1 Si and 1 Ti", 0.16], ["C to 1 Si and 2 Ti; N to 1 Si and 1 Ti", 0.19], ["C to 2 Si and 1 Ti; N to 1 Si and 1 Ti", 0.27], ["C to 1 Si and 1 Ti; N to 1 Si and 1 Ti", 0.33]], "structure_Å": "C1 0.00 0.00 1.22; H2 -0.34 -0.39 2.20; N3 0.85 0.98 1.18; C4 1.34 1.54 2.43; H5 2.43 1.44 2.48; H6 1.10 2.61 2.48; H7 0.89 1.03 3.30; Si(s) -0.58 -0.66 -0.42; Ti(s) 1.35 1.55 -0.88"}, "run_times": ["a search for a fragment's poses with the learned potential PET-MAD (97 atoms): 944 s on 16 vCPUs (Intel Xeon).", "relaxations with a learned potential, and not DFT (97 atoms): 8 s on one shared H100.", "rev-vdW-DF2 relaxation of a slab, 6 runs (90 to 97 atoms): 52 to 146 s each on 16 vCPUs (AMD EPYC, Intel Xeon).", "rev-vdW-DF2 single point on a slab, with a search for lower electronic states, 3 runs (90 to 97 atoms): 31 to 314 s each on 16 vCPUs (AMD EPYC, Intel Xeon).", "r²SCAN+rVV10 single point on a slab, with a search for lower electronic states, 2 runs (90 to 97 atoms): 119 to 283 s each on 16 vCPUs (AMD EPYC, Intel Xeon).", "optB88-vdW single point on a slab, with a search for lower electronic states, 2 runs (90 to 97 atoms): 33 to 126 s each on 16 vCPUs (AMD EPYC, Intel Xeon).", "RPBE single point on a slab, with a search for lower electronic states, 2 runs (90 to 97 atoms): 44 to 77 s each on 16 vCPUs (AMD EPYC, Intel Xeon).", "rev-vdW-DF2 force constants of an adsorbate by finite differences in the DFT code, 2 runs (97 atoms): 364 to 850 s each on 16 vCPUs (AMD EPYC, Intel Xeon)."]}